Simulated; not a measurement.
{"stack_from_the_bottom_up": "Rh(111) | 7 atomic planes of Ru(0001) | Rh(111)", "subject": "The electrical resistance and the adhesion of a thin crystalline layer between two conductors, as at the floor of a via in a chip's wiring.", "series": ["Conductors on both sides of 7 atomic planes of Ru(0001) (what changes is the conductor, and with it the match of the lattices)", "Films of Ru(0001) between two crystals of Rh(111) (what changes is the film's thickness)"], "method": {"structure": "Plane-wave PAW r²SCAN in our DFT code, at 0 K, with a smooth cutoff centred on 450 eV and no spin–orbit coupling. The slab has 68 atoms and 25 Å², with vacuum beyond it and a dipole correction. Its crystals share one plane lattice, at which each bulk was relaxed along the normal. Each lead's outer planes keep that bulk's spacing, and the upper ones move as one block. The rest was relaxed with 28 k-points in the plane and 0.2 eV of Gaussian smearing, without spin.", "search": "The learned potentials PET-MAD-XS and PET-MAD proposed forms, in 360 relaxations and short anneals. Those varied each crystal's translation and twin, and the number of each lead's atoms at its face (by whole formula units), which come from or go to its bulk. 2 of 2 independent searches ended within 0.01 J/m² of PET-MAD's lowest. r²SCAN relaxed 6 forms, and the lowest that kept both leads' crystals whole is given, whose start PET-MAD had put 0.05 J/m² over its own. The faces, their terminations and orientation, and the repeat were chosen, and not searched. The interfaces were kept sharp, so mixing and reaction weren't tried.", "resistance": "Landauer transmission at zero bias between two semi-infinite perfect crystals, from plane-wave PAW DFT in our DFT code, in r²SCAN, PBEsol and LAK (the meta-GGA of Lebeda, Aschebrock and Kümmel), all on one structure. The junction's potential comes from a slab of 108 atoms, with about 15 Å or more of each crystal, k-points that span 38 Å or more, a Gaussian smearing of 0.1 eV and no search for lower electronic states. Each crystal's potential comes from a bulk run of its own. The plane waves fade out smoothly around 450 eV in r²SCAN, 360 eV in PBEsol and 570 eV in LAK. The conductance per area, G, is averaged over the electrons' energies at 300 K, with the atoms at rest, and is summed over 1,557 inequivalent k-points in r²SCAN, which the program refined. With G₁ and G₂ the perfect crystals' ballistic conductances, the specific resistance is 1/G − (1/G₁ + 1/G₂)/2, a formula that takes the arriving electrons' directions to be randomised. 1 fΩ m² is 10⁻¹⁵ Ω m².", "adhesion": "The work of adhesion parts two materials. A bare lead is left with a perfect, pure face, for which any atoms come from or go to its bulk, and a film stays on its other side. The stack has the same layers from both ends, so only its upper side was parted. Each half keeps the stack's plane lattice, and was shaken and relaxed by r²SCAN, with no search for reconstructions. The energies are single points with 66 k-points and 0.15 eV of smearing, extrapolated to none, each with a search for lower electronic states, which tries other magnetic orders in r²SCAN only. PBEsol and RPBE use r²SCAN's structures, scaled evenly to their own mean volume of the two leads."}, "checks_and_errors": {"resistance": "This method missed its lab check. On sharp joins of 27 pairs of elemental metals, the main method differed from the resistances measured in cold, mostly sputtered multilayers by a factor of 1.8 on average, with 16 too high, and several off by over threefold. A magnet counted by a quarter of the sum of its two spins' resistances. Without the 4 pairs that mix most in those samples the mean factor was 1.6. Where two pairs' measurements differ by over 75%, it ordered them rightly 83% of the time. Through a layer of h-BN it was many orders of magnitude under the one measurement, whose transferred sheet may not have been in clean contact. We found no usable measurement for a conducting liner, a residue or a compound's join. As a second code, SIESTA with TBtrans repeated 88 of our smaller junctions in PBEsol, on the same structures and by the same formula. Of those, 53 had a liner or residue, and 81 were drawn at random. It gave no result on 2 more. It hadn't finished 2 more. Our DFT code's whole resistance differed from SIESTA's by a median 1.9%, and by at most 17%.", "adhesion": "Works of adhesion missed our lab check, on 12 similar pairs, nearly all with Cu. Clean cells at 0 K differed from the measurements, most of which were made hot, by 99% of their size on average (10 too high).", "our_tests_of_these_stacks": "In 12 stacks, longer leads with refined k-points moved the resistance by under 4%, but by 9% through graphene. In eight, denser k-points moved the work by under 1%. Relaxing 4 Å more of each lead moved the work by up to 3%, and the resistance by up to 4% in six joins and by 5, 9 and 21% through three crystalline films. In 11 such stacks drawn at random, a search of twice the effort from another seed found a form over 0.01 J/m² lower once, by 0.08 J/m². The match matters more: Mo(001) | TiN(001) | Mo(001) had about three times the resistance and twice the adhesion with Mo[100] along TiN[110], atom for atom, as with their cube axes aligned, at 8:9 cells.", "limits": "The film has no vacancies or grain boundaries, and its atoms are at rest, so it lacks a real film's own resistivity, and its resistance needn't rise with its thickness. A real liner is often amorphous, off its formula or oxidised. A small repeat has no widely spaced misfit dislocations, and fixes the crystals' orientation and strain."}, "layers_in_r²SCAN": {"lower Rh": {"crystal": "fcc", "surface_cells": 4, "principal_strains_in_the_plane_percent": [0.2, 0.2], "strain_along_the_normal_percent": -0.1}, "Ru": {"crystal": "hcp", "surface_cells": 4, "principal_strains_in_the_plane_percent": [-0.4, -0.4], "height_from_its_lowest_atom_to_its_highest_A": 12.76, "mean_and_largest_distance_of_an_atom_from_its_crystal's_site_A": [0.01, 0.03], "least_angle_between_its_closest_rows_and_those_of_the_crystal_below_deg": 0}, "upper Rh": {"crystal": "fcc", "surface_cells": 4, "principal_strains_in_the_plane_percent": [0.2, 0.2], "strain_along_the_normal_percent": -0.1, "least_angle_between_its_closest_rows_and_those_of_the_crystal_below_deg": 0, "orientation": "the lower lead's, turned by 180° about the normal"}, "atoms_added_to_the_lower_and_the_upper_lead's_perfect_face": [0, 0]}, "resistance": {"by_method": {"r²SCAN": {"specific_resistance_fOhm_m2": 0.523, "conductance_per_fOhm_m2": 1.024, "perfect_crystal's_ballistic_conductance_per_fOhm_m2": 2.21, "percent_of_channels_reflected": 53.6, "program's_estimate_of_the_k_sum's_error_in_the_conductance_percent": 0.7}, "PBEsol": {"specific_resistance_fOhm_m2": 0.507, "conductance_per_fOhm_m2": 1.041, "perfect_crystal's_ballistic_conductance_per_fOhm_m2": 2.2, "percent_of_channels_reflected": 52.8, "change_in_the_resistance_on_every_other_k_point_percent": 5.6}, "LAK": {"specific_resistance_fOhm_m2": 0.527, "conductance_per_fOhm_m2": 1.026, "perfect_crystal's_ballistic_conductance_per_fOhm_m2": 2.23, "percent_of_channels_reflected": 54.0, "program's_estimate_of_the_k_sum's_error_in_the_conductance_percent": 0.7}}, "range_across_methods_as_percent_of_their_mean": 3.8, "what_it_adds_to_a_via_of_10_by_10_nm_in_r²SCAN_ohm": 5.23}, "adhesion": {"Ru | upper Rh": {"work_of_adhesion_J_m2": {"r²SCAN": 5.09, "PBEsol": 5.49, "RPBE": 4.25}, "work_functions_of_the_parted_faces_in_r²SCAN_eV": {"lower half": 5.02, "upper half": 5.13}}}, "other_low_forms": [{"r²SCAN_energy_over_the_given_form_J_m2": 0.01, "r²SCAN_specific_resistance_fOhm_m2": 0.509}], "with_copper_for_comparison": {"Cu(111) | 7 atomic planes of Ru(0001) | Cu(111)": {"specific_resistance_fOhm_m2": {"r²SCAN": 1.84, "PBEsol": 1.86, "LAK": 1.79}, "work_of_adhesion_J_m2": {"r²SCAN": 3.33, "PBEsol": 3.57, "RPBE": 2.58}}}, "bonds_and_charges_in_r²SCAN": {"lower Rh | Ru": {"spacing_of_the_two_first_layers_A": 2.16, "their_ranges_of_heights_A": [0.0, 0.0], "pairs_of_the_two_materials": {"Rh-Ru": {"shortest_A": 2.66, "within_3.44_A": {"per_nm2": 47.8, "mean_A": 2.66}}}, "atoms_at_the_interface": {"lower Rh": {"Rh": {"atoms": 4, "mean_bader_charge_e": -0.06, "mean_hirshfeld_moment_muB": 0.0}}, "Ru": {"Ru": {"atoms": 4, "mean_bader_charge_e": 0.06, "mean_hirshfeld_moment_muB": 0.01}}}}, "Ru | upper Rh": {"spacing_of_the_two_first_layers_A": 2.16, "their_ranges_of_heights_A": [0.0, 0.0], "pairs_of_the_two_materials": {"Ru-Rh": {"shortest_A": 2.66, "within_3.44_A": {"per_nm2": 47.8, "mean_A": 2.66}}}, "atoms_at_the_interface": {"Ru": {"Ru": {"atoms": 4, "mean_bader_charge_e": 0.06, "mean_hirshfeld_moment_muB": 0.01}}, "upper Rh": {"Rh": {"atoms": 4, "mean_bader_charge_e": -0.06, "mean_hirshfeld_moment_muB": 0.0}}}}, "the leads' deeper relaxed planes": {"lower Rh": {"Rh": {"atoms": 8, "mean_bader_charge_e": -0.01, "mean_hirshfeld_moment_muB": -0.06}}, "upper Rh": {"Rh": {"atoms": 8, "mean_bader_charge_e": -0.01, "mean_hirshfeld_moment_muB": -0.06}}}, "net_bader_charge_e_per_nm2": {"lower Rh": -1.2, "Ru": 2.4, "upper Rh": -1.2}}, "notes": ["r²SCAN found moments of up to 0.3 μB in the stack, 0.4 μB in the lower half and 0.4 μB in the upper half, counting the slab's far faces. The other methods' single points lost them, so those moments may be an artefact of r²SCAN."], "structure": {"about": "The relaxed slab. Its first 8 atoms and its next 8 are perfect crystal, which the lower and the upper lead continue.", "cell_A": [[5.3861, 0.0, 0.0], [-2.693, 4.6645, 0.0], [0.0, 0.0, 48.0]], "atoms_A": [["Rh", 0.0, 3.11, 8.692], ["Rh", 1.347, 0.777, 8.692], ["Rh", 2.693, 3.11, 8.692], ["Rh", 4.04, 0.777, 8.692], ["Rh", -1.347, 3.887, 6.5], ["Rh", 0.0, 1.555, 6.5], ["Rh", 1.347, 3.887, 6.5], ["Rh", 2.693, 1.555, 6.5], ["Rh", 4.039, 0.778, 38.971], ["Rh", 2.692, 3.11, 38.971], ["Rh", 1.346, 0.778, 38.971], ["Rh", -0.001, 3.11, 38.971], ["Rh", 2.692, 1.556, 41.163], ["Rh", 1.346, 3.888, 41.163], ["Rh", -0.001, 1.556, 41.163], ["Rh", -1.347, 3.888, 41.163], ["Rh", 4.038, 0.781, 15.287], ["Rh", 2.692, 3.114, 15.287], ["Rh", 1.345, 0.781, 15.287], ["Rh", -0.001, 3.114, 15.287], ["Rh", 2.693, 1.557, 13.058], ["Rh", 1.347, 3.889, 13.058], ["Rh", 0.0, 1.557, 13.058], ["Rh", -1.346, 3.889, 13.058], ["Rh", 1.349, 2.334, 10.858], ["Rh", 2.695, 0.001, 10.858], ["Rh", -1.344, 2.334, 10.858], ["Rh", 0.002, 0.001, 10.858], ["Ru", -0.002, 0.005, 17.451], ["Ru", 2.691, 0.005, 17.451], ["Ru", 1.345, 2.338, 17.451], ["Ru", -1.348, 2.338, 17.451], ["Ru", 1.343, 0.784, 19.557], ["Ru", 4.036, 0.784, 19.557], ["Ru", 2.689, 3.116, 19.557], ["Ru", -0.004, 3.116, 19.557], ["Ru", -0.004, 0.008, 21.691], ["Ru", 2.689, 0.008, 21.691], ["Ru", 1.343, 2.34, 21.691], ["Ru", -1.35, 2.34, 21.691], ["Ru", 1.342, 0.786, 23.832], ["Ru", 4.035, 0.786, 23.832], ["Ru", 2.689, 3.118, 23.832], ["Ru", -0.004, 3.118, 23.832], ["Ru", -0.004, 0.008, 25.972], ["Ru", 2.689, 0.008, 25.972], ["Ru", 1.343, 2.34, 25.972], ["Ru", -1.35, 2.34, 25.972], ["Ru", 1.343, 0.784, 28.106], ["Ru", 4.036, 0.784, 28.106], ["Ru", 2.689, 3.116, 28.106], ["Ru", -0.004, 3.116, 28.106], ["Ru", -0.002, 0.006, 30.213], ["Ru", 2.691, 0.006, 30.213], ["Ru", 1.345, 2.338, 30.213], ["Ru", -1.348, 2.338, 30.213], ["Rh", -0.001, 3.114, 32.376], ["Rh", 1.345, 0.782, 32.376], ["Rh", 2.692, 3.114, 32.376], ["Rh", 4.038, 0.782, 32.376], ["Rh", -1.347, 3.89, 34.605], ["Rh", 0.0, 1.557, 34.605], ["Rh", 1.346, 3.89, 34.605], ["Rh", 2.693, 1.557, 34.605], ["Rh", 0.002, 0.002, 36.805], ["Rh", -1.345, 2.334, 36.805], ["Rh", 2.695, 0.002, 36.805], ["Rh", 1.348, 2.334, 36.805]]}, "run_times": ["r²SCAN relaxation of a bulk crystal, in our DFT code, 2 runs (1 to 2 atoms): 4 to 7 s each on 8 vCPUs (AMD EPYC).", "r²SCAN relaxation of the bulk crystals on their common plane lattice, in our DFT code (1 atoms): 14 s on 16 vCPUs (AMD EPYC).", "search for the stack's forms with the learned potentials PET-MAD-XS and PET-MAD, 2 runs (68 atoms): 185 to 186 s each on 16 vCPUs (Intel Xeon).", "r²SCAN relaxation of the stack, in our DFT code, 6 runs (68 atoms): 255 to 637 s each on 16 vCPUs (AMD EPYC, Intel Xeon).", "r²SCAN single point, in our DFT code, 4 runs (20 to 68 atoms): 1,127 to 3,356 s each on 16 vCPUs (AMD EPYC, Intel Xeon).", "r²SCAN relaxation of one of the parted halves, in our DFT code, 2 runs (20 to 48 atoms): 41 to 381 s each on 16 vCPUs (Intel Xeon).", "PBEsol relaxation of a bulk crystal, in our DFT code (1 atoms): 9 s on 8 vCPUs (AMD EPYC).", "PBEsol single point, in our DFT code, 3 runs (20 to 68 atoms): 103 to 880 s each on 16 vCPUs (AMD EPYC, Intel Xeon).", "RPBE relaxation of a bulk crystal, in our DFT code (1 atoms): 6 s on 8 vCPUs (AMD EPYC).", "RPBE single point, in our DFT code, 3 runs (20 to 68 atoms): 198 to 1,127 s each on 16 vCPUs (AMD EPYC, Intel Xeon).", "r²SCAN transmission in our DFT code, 3 runs (108 atoms): 68 to 145 s each on one H100.", "PBEsol transmission in our DFT code (108 atoms): 40 s on one H100.", "LAK transmission in our DFT code, 2 runs (108 atoms): 51 to 133 s each on one H100."]}